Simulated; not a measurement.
{"formula": "C8H6Br2HgN4", "space_group": "P2_1/c", "property": "band gap under pressure", "method": {"name": "r²SCAN+rVV10, from cells of slightly less and more volume with the shape and atoms relaxed, at 0 K", "program": "dft", "known_error": "In our tests of r²SCAN on nine mostly stiff crystals without moments, the gap's dE/d ln V was on average 1.0 eV from the measured one and its dE/dP 7 meV per GPa, though a soft crystal's error per GPa can be many times that."}, "notes": ["Its molecules, chains or layers are only weakly bound to one another, so the modulus, and any slope per GPa, is rough.", "The slopes leave out spin–orbit coupling, which can change them.", "The remaining notes are on the crystal's structure and ground state.", "The gap in r²SCAN+rVV10 is typically 20 to 30% too narrow, by our tests."], "values": {"gap_slope_with_pressure_meV_per_GPa": -216, "gap_slope_with_log_volume_eV": 2.93, "least_direct_gap_slope_with_log_volume_eV": 2.92, "hydrostatic_bulk_modulus_GPa": 13.5}, "structure": {"cell": {"a": 10.716, "b": 3.947, "c": 12.744, "beta": 93.95}, "sites": [["Hg", "2a", 0, 0, 0], ["C", "4e", 0.2466, 0.2096, 0.3494], ["C", "4e", 0.3239, 0.0001, 0.9944], ["C", "4e", 0.3682, 0.1531, 0.3212], ["C", "4e", 0.4457, 0.0623, 0.967], ["N", "4e", 0.2255, 0.1133, 0.9354], ["N", "4e", 0.4674, 0.2341, 0.8793], ["H", "4e", 0.166, 0.1108, 0.3031], ["H", "4e", 0.3057, 0.6453, 0.5639], ["H", "4e", 0.3858, 0.0124, 0.2504], ["Br", "4e", 0.0906, 0.5978, 0.1413]], "relaxed_in": "r²SCAN+rVV10", "starting_structure": "a measured one from the Crystallography Open Database"}, "ground_state": {"method": "r²SCAN+rVV10", "program": "dft", "energy_above_hull_meV_per_atom": 273, "band_gap_eV": 2.2, "band_gap_with_spin_orbit_eV": 2.17, "magnetic_order": "none"}, "notes_on_the_results": {"notes": ["With 2% less and more volume (steps of 0.02 in ln V), and the shape and atoms relaxed, the pressure changes by +0.29 and −0.25 GPa, which is a bulk modulus of 13.5 GPa. Each 1% of volume changes a by 0.19%, b by 0.32% and c by 0.50%, and the angles too.", "The r²SCAN+rVV10 gap changes by −61 meV when squeezed and by +56 meV when stretched, so dE/d ln V is 2.93 eV and dE/dP is −216.3 meV per GPa.", "The least direct gap changes by −60 meV when squeezed and by +57 meV when stretched, so its dE/d ln V is 2.92 eV and its dE/dP is −216.1 meV per GPa.", "The remaining notes are on the crystal's structure and ground state.", "Its volume ends 5% smaller than in the measured structure from which it began. The calculation leaves out thermal and zero-point expansion."]}, "run_times": {"this_property": ["r²SCAN+rVV10 relaxation in a fixed cell, 7 runs (42 atoms, 84 k-points): from 17 s (1 step) to 46 s (7 steps) on 16 vCPUs (AMD EPYC), summing to 3.9 min.", "r²SCAN+rVV10 single point with band energies, 3 runs (42 atoms, 20 k-points, bands at 50 k-points): 14 to 17 s each on 16 vCPUs (AMD EPYC), summing to 47 s.", "Together these used 75 vCPU-minutes."]}}